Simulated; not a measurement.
{"formula": "RbK2(CO3)2", "space_group": "R-3m", "property": "band gap", "method": {"name": "HSE06, without phonons or spin–orbit coupling", "program": "dft", "known_error": "In our tests HSE06 and r²SCAN disagreed on which magnets are half-metals, as on Co₂MnSi and Co₂FeSi, and we have no test of one spin's gap against measurement."}, "notes": ["HSE06 exaggerates a metal's splitting of the spins, and can make a half-metal of one that really has no such gap, or no moments.", "The calculation keeps the crystal's symmetry, so it could miss a gap that needs orbitals or charges to order, or atoms to pair.", "The remaining notes are on the crystal's structure and ground state.", "r²SCAN can give a metal moments that are too large, or that the real one lacks, and can choose the wrong order."], "caution": "The crystal's structure or ground state is in some doubt; see the notes after the results.", "structure": {"cell": {"a": 5.519, "c": 21.688}, "sites": [["Rb", "3a", 0, 0, 0], ["K", "6c", 0, 0, 0.1955], ["C", "6c", 0, 0, 0.4313], ["O", "18h", 0.1339, 0.8661, 0.5687]], "relaxed_in": "r²SCAN", "starting_structure": "a calculated one from the Alexandria database"}, "values": {"band_gap_eV": 0.0, "gap_of_one_spin_eV": 6.02, "sizes_of_the_largest_moments_within_atomic_spheres_μB": {"O": 0.11}}, "ground_state": {"method": "r²SCAN", "program": "dft", "energy_above_hull_meV_per_atom": 29, "band_gap_eV": 0.0, "magnetic_order": "ferromagnetic", "kind_of_order_is_decided_in_this_method": false}, "notes_on_the_results": {"notes": ["It is a half-metal in HSE06: the majority spin has a gap of 6.02 eV, with the Fermi level about 1.4 eV above the gap's lower edge.", "In r²SCAN it is a half-metal too.", "The remaining notes are on the crystal's structure and ground state.", "The crystal's relaxation began in space group C2/m with 11 atoms in the primitive cell, and ended within 0.03 Å of the higher symmetry of space group R-3m.", "The magnetic order is undecided, since a rougher run with opposed spins, which are slight within the atomic spheres, ended near or below parallel spins and wasn't followed up.", "The ground state's Fermi level lies about 0.2 eV above a gap of about 0.4 eV, with 1 electron between them for every 11 atoms, and about 0.3 eV below a gap of about 4.0 eV, with 1 hole between them for every 11 atoms. The crystal's carriers and moments are those of holes in its anions' p bands. A functional without exact exchange spreads such holes too far, and so can a hybrid on the same symmetric structure. A real crystal would probably trap them, on single anions or in bonds between two, and not be a magnetic metal."]}, "run_times": {"this_property": ["HSE06 single point with band energies (11 atoms, 75 k-points, bands at 7 k-points, spin-polarised): 37 s on 16 vCPUs (AMD EPYC)."]}}